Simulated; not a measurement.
{"material": "amorphous Hf₆₆Si₂₅Al₉ oxide", "family": "amorphous high-κ oxides", "design": {"base": "Hf", "second": "Si", "second_percent": 25, "third": "Al", "third_percent": 9, "fourth": null, "fourth_percent": 0, "nitrogen": 0}, "nominal_atomic_percent": {"Al": 3.05, "Hf": 22.34, "O": 66.16, "Si": 8.46}, "method": "One cell of this glass, which learned potentials quenched from the melt and DFT then relaxed. One cell's values scatter about the glass's. Springs kept the hot anions from pairing. So fast a quench leaves more disorder than a real glass has, and the composition may really crystallise or unmix. VASP then calculated the cells in r²SCAN+rVV10 at one k-point, without spin. A learned potential proposes how the ions follow a strain or a field, and directions in which it slides are pinned. That can leave one cell's modulus a fifth too high. The moduli are Voigt's averages, an upper bound. Neighbours are counted within 1.32 times the cation's usual distance to its three nearest anions, and their means are over the cations. The mean bond length averages each kind of bond's median. The formation energy is from the elements' crystals and molecules, with no correction. The electrons' responses are plain r²SCAN's. The spectrum is of independent electrons on a finer mesh, with the empty bands raised by HSE06's shift. Tauc's line is fitted where α is 30,000 to 200,000 per cm, and no gap is given where it ends well below the cells' lowest transitions. The index is at 633 nm, from ε∞ in a finite field, with that spectrum's dispersion.", "check_against_measurements": {"summary": "Against measurements on dense films and bulk glasses of oxides and oxynitrides, this method's mean error, and its root-mean-square error in a change, were: density 1% low and 5% (45 cases); Young's modulus 18% low and 21% (29 cases); index 1% high and 3% (34 cases); dielectric constant κ 3% low and 37% (76 cases); Tauc gap 13% low and 23% (31 cases, and 1 with no value). Over amorphous materials of all sorts, they were 1% high and 2% for 50 bond lengths, and 1% high and 13% for 53 coordination numbers. No formation energy or thermal conductivity was compared.", "properties": {"density": {"bar": "met", "least_change_taken_as_resolved": "12%"}, "Young's modulus": {"bar": "missed, with an error in a change of 21% (23% among films), against a bar of 11% and 64% for predicting no change", "least_change_taken_as_resolved": "26%"}, "refractive index": {"bar": "missed, with an error in a change of 4.1% among films, against a bar of 3.5% and 19% for predicting no change", "least_change_taken_as_resolved": "7%"}, "dielectric constant κ": {"bar": "missed, with an error in a change of 37% (45% among films), against a bar of 15% and 90% for predicting no change", "least_change_taken_as_resolved": "57%"}, "Tauc gap": {"bar": "missed, with an error in a change of 23%, against a bar of 9% and 39% for predicting no change", "least_change_taken_as_resolved": "26%"}, "mean bond length": {"bar": "missed, with an error in a change of 2.7% among films, against a bar of 2% and 22% for predicting no change", "least_change_taken_as_resolved": "4%"}, "mean coordination number": {"bar": "missed, with an error in a change of 13% (15% among films), against a bar of 10% and 69% for predicting no change", "least_change_taken_as_resolved": "17%"}}}, "atoms_in_the_cell": {"Al": 2, "Hf": 23, "O": 67, "Si": 9}, "density_g_per_cm3": 7.014, "youngs_modulus_gpa": 85.959, "mean_coordination": 5.324, "mean_bond_length_angstrom": 1.985, "formation_energy_ev_per_atom": -3.46, "static_dielectric_constant": 12.866, "refractive_index": 1.894, "tauc_gap_ev": 5.804, "bulk_modulus_gpa": 74.564, "shear_modulus_gpa": 32.863, "electronic_dielectric_constant": 3.501, "hse06_gap_between_levels_at_gamma_ev": 5.516, "failures": [], "structure_from_the_learned_potential": {"cubic_cell_side_angstrom": 10.946, "positions_angstrom": {"Al": [[1.455, 2.554, 2.78], [6.413, 6.731, 4.028]], "Hf": [[2.035, 5.671, 3.499], [2.334, 3.864, 10.847], [8.27, 6.441, 8.975], [4.654, 3.402, 2.476], [0.202, 8.552, 9.242], [7.054, 1.063, 6.148], [6.861, 5.037, 0.807], [10.217, 5.928, 0.965], [10.043, 10.288, 6.122], [3.214, 1.15, 5.792], [4.669, 9.504, 5.147], [0.322, 7.045, 6.511], [5.202, 10.868, 10.367], [7.438, 3.292, 8.466], [8.71, 0.476, 9.5], [9.109, 4.462, 5.771], [1.54, 10.829, 0.415], [9.878, 10.895, 2.726], [9.799, 2.701, 0.69], [3.026, 5.892, 8.523], [4.783, 4.349, 5.637], [7.875, 8.854, 0.387], [0.801, 1.331, 8.651]], "O": [[8.082, 6.777, 0.196], [8.095, 10.381, 6.056], [5.164, 0.353, 6.012], [9.966, 0.308, 7.932], [10.633, 3.193, 5.726], [2.364, 0.922, 2.22], [5.475, 3.21, 7.473], [2.698, 3.449, 1.847], [1.226, 10.42, 9.344], [3.41, 5.16, 6.709], [10.476, 1.049, 10.508], [5.082, 7.955, 3.739], [10.315, 0.775, 4.646], [9.686, 6.555, 5.201], [1.89, 8.642, 10.912], [0.386, 4.103, 0.59], [1.032, 0.999, 6.574], [3.651, 10.502, 0.695], [8.024, 5.096, 7.496], [0.897, 4.171, 3.467], [7.129, 1.681, 4.251], [8.769, 4.413, 1.172], [9.348, 9.486, 10.026], [8.023, 2.869, 6.503], [4.908, 4.426, 0.844], [7.706, 7.816, 4.156], [4.415, 10.464, 3.352], [10.702, 5.174, 7.157], [10.442, 2.882, 8.488], [3.942, 4.979, 3.796], [9.722, 7.48, 8.115], [10.72, 7.285, 10.66], [4.94, 1.693, 9.597], [6.894, 4.81, 9.764], [9.983, 9.131, 4.278], [8.572, 1.726, 2.128], [7.273, 1.175, 8.201], [4.546, 7.073, 8.717], [8.719, 3.826, 3.945], [9.681, 6.948, 2.591], [2.918, 10.148, 5.604], [0.03, 1.775, 2.105], [8.309, 2.423, 10.164], [0.317, 10.062, 1.698], [4.328, 2.593, 4.75], [1.287, 6.532, 1.781], [1.76, 1.964, 4.476], [1.963, 1.905, 10.335], [8.506, 9.726, 1.965], [6.365, 5.389, 5.099], [6.957, 8.013, 8.928], [4.911, 9.687, 8.898], [3.099, 1.945, 7.676], [6.144, 6.463, 2.211], [6.679, 3.617, 2.456], [1.518, 7.169, 8.221], [5.435, 8.419, 6.639], [2.673, 6.02, 10.656], [3.783, 4.003, 9.309], [9.75, 5.091, 9.664], [0.316, 9.009, 6.937], [3.593, 7.471, 1.7], [1.572, 6.801, 5.0], [7.131, 10.658, 10.619], [4.925, 1.535, 1.724], [1.405, 4.488, 9.031], [5.84, 8.785, 1.024]], "Si": [[7.82, 2.703, 3.226], [10.801, 4.45, 8.612], [9.282, 7.642, 3.986], [4.292, 2.694, 8.525], [3.885, 0.379, 2.138], [5.49, 8.293, 8.258], [5.126, 7.787, 2.063], [0.384, 1.871, 5.339], [2.301, 7.264, 0.695]]}}, "structure_relaxed_by_dft": {"cubic_cell_side_angstrom": 10.909, "positions_angstrom": {"Al": [[1.442, 2.554, 2.777], [6.386, 6.692, 4.008]], "Hf": [[2.07, 5.664, 3.459], [2.367, 3.865, 10.82], [8.259, 6.441, 8.938], [4.639, 3.352, 2.477], [0.216, 8.546, 9.182], [7.015, 1.073, 6.136], [6.823, 5.01, 0.788], [10.175, 5.911, 0.944], [10.02, 10.275, 6.115], [3.197, 1.129, 5.77], [4.633, 9.44, 5.157], [0.326, 7.031, 6.464], [5.187, 10.851, 10.402], [7.47, 3.291, 8.445], [8.693, 0.474, 9.483], [9.058, 4.475, 5.731], [1.499, 10.816, 0.43], [9.822, 10.85, 2.737], [9.781, 2.708, 0.686], [3.024, 5.866, 8.485], [4.808, 4.318, 5.612], [7.841, 8.817, 0.382], [0.822, 1.353, 8.631]], "O": [[8.058, 6.742, 0.185], [8.068, 10.361, 6.042], [5.132, 0.334, 5.99], [9.95, 0.295, 7.922], [10.602, 3.217, 5.71], [2.353, 0.92, 2.234], [5.477, 3.172, 7.424], [2.692, 3.428, 1.856], [1.232, 10.411, 9.304], [3.439, 5.146, 6.674], [10.464, 1.044, 10.482], [5.036, 7.896, 3.744], [10.267, 0.799, 4.637], [9.653, 6.548, 5.157], [1.849, 8.622, 10.859], [0.401, 4.097, 0.583], [1.021, 1.003, 6.554], [3.602, 10.431, 0.708], [7.994, 5.104, 7.464], [0.906, 4.181, 3.454], [7.088, 1.667, 4.229], [8.736, 4.397, 1.17], [9.333, 9.446, 10.009], [7.999, 2.87, 6.464], [4.86, 4.395, 0.836], [7.653, 7.811, 4.142], [4.396, 10.403, 3.359], [10.655, 5.176, 7.128], [10.354, 2.861, 8.443], [3.975, 4.958, 3.778], [9.683, 7.48, 8.045], [10.686, 7.223, 10.56], [4.946, 1.698, 9.581], [6.858, 4.788, 9.716], [9.946, 9.118, 4.264], [8.543, 1.702, 2.108], [7.276, 1.183, 8.18], [4.531, 7.059, 8.742], [8.707, 3.796, 3.909], [9.615, 6.963, 2.55], [2.879, 10.091, 5.597], [0.037, 1.759, 2.093], [8.284, 2.41, 10.158], [0.288, 10.01, 1.701], [4.324, 2.569, 4.714], [1.249, 6.519, 1.767], [1.756, 1.969, 4.463], [1.981, 1.904, 10.316], [8.45, 9.69, 1.972], [6.411, 5.341, 5.077], [6.942, 8.025, 8.952], [4.884, 9.678, 8.92], [3.091, 1.936, 7.655], [6.118, 6.443, 2.19], [6.654, 3.588, 2.427], [1.507, 7.118, 8.175], [5.423, 8.381, 6.658], [2.645, 5.996, 10.61], [3.791, 4.001, 9.261], [9.694, 5.05, 9.626], [0.344, 8.987, 6.912], [3.555, 7.431, 1.699], [1.6, 6.779, 4.964], [7.12, 10.622, 10.589], [4.918, 1.481, 1.69], [1.406, 4.423, 8.984], [5.8, 8.776, 1.03]], "Si": [[7.795, 2.678, 3.203], [10.759, 4.426, 8.569], [9.23, 7.641, 3.955], [4.299, 2.679, 8.492], [3.858, 0.344, 2.141], [5.467, 8.285, 8.282], [5.087, 7.764, 2.064], [0.378, 1.891, 5.325], [2.261, 7.246, 0.68]]}}, "run_times": ["melt and quench on the learned potential PET-MAD-S 1.6, 6 runs (98 to 101 atoms): 4,158 to 5,139 s each on 4 vCPUs (Intel Xeon).", "r²SCAN+rVV10 relaxation in VASP, 6 runs (98 to 101 atoms): 270 to 1,483 s each on 16 vCPUs (AMD EPYC, Intel Xeon).", "r²SCAN response to a field in VASP, 4 runs (100 to 101 atoms): 745 to 1,637 s each on 16 vCPUs (AMD EPYC, Intel Xeon).", "r²SCAN+rVV10 force constants in VASP, 4 runs (100 to 101 atoms): 518 to 784 s each on 16 vCPUs (AMD EPYC, Intel Xeon).", "r²SCAN+rVV10 elastic constants in VASP, 6 runs (98 to 101 atoms): 739 to 1,268 s each on 16 vCPUs (AMD EPYC, Intel Xeon).", "HSE06 levels in VASP, 4 runs (100 to 101 atoms): 141 to 313 s each on 16 vCPUs (AMD EPYC, Intel Xeon).", "r²SCAN optical spectrum in VASP, 4 runs (100 to 101 atoms): 512 to 1,023 s each on 16 vCPUs (AMD EPYC, Intel Xeon)."]}